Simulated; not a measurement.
{"formula": "LaY3Se6", "space_group": "P2_1/m", "property": "surface energy and band edges", "of": {"face": "(0 0 1)", "termination": "Se, with YSe at 0.37 Å beneath it as cut"}, "method": {"name": "r²SCAN+rVV10 on a slab, with HSE06 for the band edges that are marked so", "program": "dft", "known_error": "In our tests on ten faces, ionisation energies were on average 0.4 eV off in HSE06 and 0.8 in r²SCAN, and up to 1.1 and 1.7 too low (MgO), and seven faces' affinities 0.3 and 0.4 eV off on average, and up to 0.9 and 1.2; the surface energy is untested."}, "notes": ["The cut breaks 12.5 Y–Se (2.89 to 2.90 Å) bonds per nm², for the two new faces together.", "The slab is bare and stoichiometric. A learned potential (PET-OMat) chose its cut and starting positions, from which r²SCAN+rVV10 relaxed it, with its middle held. A reconstruction may have been missed."], "caution": "The crystal's structure or ground state is in some doubt; see the notes after the results.", "values": {"surface_energy_J_per_m2": 0.98, "ionisation_energy_eV": 5.0, "electron_affinity_eV": 3.95, "ionisation_energy_hse06_eV": 5.21, "electron_affinity_hse06_eV": 3.8, "gap_at_face_eV": 1.05, "tensile_surface_stress_averaged_over_directions_N_per_m": 0.7, "outer_atoms_move_out_from_slab_middle_A": {"Se": 0.14}}, "structure": {"cell": {"a": 11.585, "b": 4.147, "c": 11.878, "beta": 109.15}, "sites": [["La", "2e", 0.0496, 0.25, 0.196], ["Y", "2e", 0.1597, 0.25, 0.5868], ["Y", "2e", 0.4422, 0.25, 0.3339], ["Y", "2e", 0.6799, 0.25, 1], ["Se", "2e", 0.1195, 0.25, 0.9646], ["Se", "2e", 0.3917, 0.25, 0.5567], ["Se", "2e", 0.4813, 0.25, 0.1141], ["Se", "2e", 0.7342, 0.25, 0.7712], ["Se", "2e", 0.8024, 0.25, 0.2501], ["Se", "2e", 0.9163, 0.25, 0.5931]], "relaxed_in": "r²SCAN+rVV10", "starting_structure": "a calculated one from the Alexandria database", "slab": {"atoms": 40, "thickness_A": 22.4, "surface_cell": {"a": 4.15, "b": 11.58, "gamma": 90.0}}}, "ground_state": {"method": "r²SCAN+rVV10", "program": "dft", "energy_above_hull_meV_per_atom": 0, "magnetic_order": "none"}, "notes_on_the_results": {"notes": ["Another cut of this face gives 1.01 J/m².", "The remaining notes are on the crystal's structure and ground state.", "At its size, the gap in r²SCAN+rVV10 is typically 20 to 40% too narrow, by our tests, and can be under half the real one."]}, "run_times": {"this_property": ["The learned potential PET-OMat, first guess at the structure, which DFT may not use (20 atoms): 10 s on 4 vCPUs (Intel Xeon).", "The learned potential PET-OMat, screening and relaxations of candidate slabs, 3 runs (at most 128 atoms): from 32 s (1 face) to 5.1 min (13 faces) on 16 vCPUs, summing to 6.2 min.", "r²SCAN+rVV10 relaxation in a fixed cell, 8 runs (cell with vacuum): from 22 s (40 atoms, 8 k-points, 5 steps) to 1.9 min (40 atoms, 8 k-points, 6 steps) on 16 vCPUs, summing to 8.1 min.", "r²SCAN+rVV10 single point, 9 runs: from 9 s (20 atoms, 35 k-points) to 2.6 min (100 atoms, 7 k-points, cell with vacuum) on 16 vCPUs (Intel Xeon), summing to 6.8 min.", "r²SCAN+rVV10 single point, 8 runs (20 atoms): from 26 s (6 k-points, cell with vacuum) to 71 s (10 k-points, cell with vacuum) on 4 vCPUs (Intel Xeon), summing to 5.3 min.", "r²SCAN+rVV10 single point with band energies, 5 runs: from 12 s (20 atoms, 36 k-points, bands at 1 k-point) to 5.8 min (100 atoms, 7 k-points, bands at 15 k-points, cell with vacuum) on 16 vCPUs (Intel Xeon), summing to 10 min.", "r²SCAN+rVV10 single point with band energies (20 atoms, 18 k-points, bands at 1 k-point): 22 s on 4 vCPUs (Intel Xeon).", "HSE06 single point (20 atoms, 36 k-points): 64 s on 32 vCPUs (Intel Xeon).", "HSE06 single point, 4 runs (cell with vacuum): from 49 s (20 atoms, 6 k-points) to 6.2 min (60 atoms, 4 k-points) on 16 vCPUs (Intel Xeon), summing to 10 min.", "Together these used 12 vCPU-hours.", "These runs were for 4 cuts of its faces together."]}}